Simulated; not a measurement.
{"formula": "CaNi2O4", "space_group": "Cmcm", "property": "band gap", "method": {"name": "HSE06, without phonons or spin–orbit coupling", "program": "dft", "known_error": "In our tests HSE06 and r²SCAN disagreed on which magnets are half-metals, as on Co₂MnSi and Co₂FeSi, and we have no test of one spin's gap against measurement."}, "notes": ["HSE06 exaggerates a metal's splitting of the spins, and can make a half-metal of one that really has no such gap, or no moments.", "The calculation keeps the crystal's symmetry, so it could miss a gap that needs orbitals or charges to order, or atoms to pair.", "The remaining notes are on the crystal's structure and ground state.", "r²SCAN+U can choose the wrong magnetic order, or give one to a crystal that really has none."], "caution": "The crystal's structure or ground state is in some doubt; see the notes after the results.", "structure": {"cell": {"a": 3.029, "b": 9.644, "c": 9.538}, "sites": [["Ca", "4c", 0, 0.106, 0.25], ["Ni", "8f", 0, 0.3612, 0.0685], ["O", "4a", 0, 0, 0], ["O", "4c", 0, 0.4359, 0.25], ["O", "8f", 0, 0.2692, 0.6056]], "relaxed_in": "r²SCAN+U (U = 2.4 eV on Ni)", "starting_structure": "a calculated one from the Materials Project"}, "values": {"band_gap_eV": 0.0, "gap_of_one_spin_eV": 2.83, "sizes_of_the_largest_moments_within_atomic_spheres_μB": {"Ni": 0.96, "O": 0.1}}, "ground_state": {"method": "r²SCAN+U", "program": "dft", "energy_above_hull_meV_per_atom": 51, "band_gap_eV": 0.0, "magnetic_order": "ferromagnetic"}, "notes_on_the_results": {"notes": ["The bands touch, cross or nearly do, so any gap is under 0.05 eV.", "The band edges aren't followed once the gap has closed, so how far the bands overlap or have crossed is unknown.", "It is a half-metal in HSE06: the minority spin has a gap of 2.83 eV, with the Fermi level about 0.9 eV above the gap's lower edge.", "In r²SCAN+U it is a half-metal too.", "The remaining notes are on the crystal's structure and ground state.", "Another structure of this formula, one from the Materials Project in space group Pnma, lies 41 meV per atom below the crystal.", "The crystal comes out as a metal with its U, which suits insulators: a U favours moments, and an order of charges or orbitals that would open a gap can be missed."]}, "run_times": {"this_property": ["HSE06 single point with band energies, 2 runs (14 atoms, 96 k-points, bands at 12 k-points, spin-polarised): 56 to 58 s each on 16 vCPUs (AMD EPYC).", "PBEsol+U single point, 2 runs (14 atoms, 24 k-points, spin-polarised): 8 to 9 s each on 4 vCPUs (AMD EPYC).", "PBEsol+U search for the lowest filling of the orbitals (14 atoms, 24 k-points, spin-polarised, light settings): 9 s on 4 vCPUs (AMD EPYC).", "Together these used 32 vCPU-minutes."]}}